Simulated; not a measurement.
{"material": "amorphous SiO₂/largely crystalline HfO₂ with an oxide layer of Eu", "family": "dipole layers between amorphous silica and largely crystalline hafnia", "design": {"dopant": "Eu", "codopant": null, "share": 50}, "added_cations_1e14_per_cm2": {"Eu": 7.26}, "method": "Learned potentials made this structure. NEP89 quenched the two films, and PET-MAD relaxed them, and then, with every mass set to 25 u, melted the middle of the stack at 5000 K, held it at 3200 K for 4.5 ps, cooled it to 1400 K in 9 ps and then to 100 K, and relaxed it. r²SCAN in VASP at 420 eV (PAW, Γ point, dipole correction) then relaxed it for up to 12 steps, towards 0.12 eV/Å. Atoms tagged 0 stayed where the potentials put them, and those tagged 2 moved as one body. A threshold shift is the vacuum step of a blank, which is the same stack with a layer of HfO₂, less this stack's. The learned potential is poor for open 4f shells, so it melted Y in place of Eu, and only the DFT relaxation tells the two apart. There Eu is trivalent, with its 4f electrons held in the core, so their levels are left out of the gap. Our DFT code has no PAW file of Eu, Gd or Yb with 4f in the core, so VASP calculated these cells. The undoped ones are our DFT code's.", "check_against_measurements": "This method missed its check: for six elements, differences between mean shifts were 0.32 V off, where 0.25 was allowed and predicting no change gives 0.44. That supports a large change's direction, and not its size. The other quantities are unchecked. No measured shift was compared for Eu.", "limits": "There is no silicon channel, gate metal or fixed charge, and the layer was put at the interface by hand. The potentials have no explicit long-range electrostatics. PET-MAD's energies favour large dipoles more than r²SCAN's do, so it probably exaggerates differences between layers. The slab's free faces can set its gap. The melt's height is fixed by an assumed volume for each oxide, which the added thickness mostly repeats.", "note": "This is one small glass. Its step scatters from glass to glass by 0.6 to 1.2 V, depending on the layer, so only the mean of many is a prediction. A state's shares are of its weight inside VASP's PAW spheres, and another division would give other shares.", "zero_of_the_shifts": "The blank only adds HfO₂ to HfO₂, which should shift nothing, yet its vacuum step lies 0.26 ± 0.05 V from that of the stack with no layer, for an unknown cause. So the zero of these shifts is unsure by about that much, and those from the blank were mostly more negative than the measured ones.", "threshold_shift_of_all_cells_V": {"mean": -0.406, "standard_error": 0.071, "cells": 128, "mean_from_the_stack_with_no_layer": -0.141}, "r2SCAN": {"vacuum_step_hafnia_less_silica_eV": -1.466, "slab_gap_eV": 3.98, "highest_filled_state_shares": {"O": 0.88, "Si": 0.0, "Hf": 0.08, "Eu": 0.05}, "lowest_empty_state_shares": {"O": 0.14, "Si": 0.0, "Hf": 0.85, "Eu": 0.0}, "threshold_shift_V": 0.237, "largest_force_left_eV_per_angstrom": 0.088, "dopants": {"Eu": {"effective_coordination_number": 5.43, "oxygen_bond_angstrom": 2.29, "share_of_its_oxygens_on_Si": 0.24, "share_of_its_oxygens_on_Hf": 0.79}}, "Si_O_Si_bridges": 42, "oxygens_on_one_Si": 11, "O_O_bonds": 0}, "structure_from_the_learned_potentials": {"cell_angstrom": [10.5, 10.5, 30.0], "elements": "O Si O O Si Si O O O O O Si O Si O Si O O Si O O O O Si Si O Si O Si O Si O O O Si Si O O Si O O O Si O Si O Si Si Si O O O Si Si O O O Si O O O O O O O Si O O O O O O O O O Hf Hf O O O O O O O O Hf O O O O O O O Hf O O O O O O Hf Hf O O O O Hf O Hf Hf O O O Hf Hf O O O O Hf O O O Hf O Hf O O O Hf Hf Hf O Hf O Hf O Hf Hf Hf Hf O O Hf Eu O O Eu Eu O O O O Eu O O O O Eu O Eu O Eu Eu", "tags": "10000011001001100010110110111100101010111001000100110000111000100000101021221112222212211222121221111221111112211112122111212222222222111122111111111111111111111111", "positions_angstrom": [[8.3, 9.512, 9.922], [5.124, 1.172, 6.512], [5.323, 3.706, 8.85], [8.865, 1.651, 6.215], [7.66, 2.62, 6.734], [10.136, 1.412, 7.185], [7.589, 3.385, 16.533], [4.015, 0.521, 10.583], [8.237, 4.099, 6.481], [4.528, 6.225, 8.856], [9.439, 5.819, 12.584], [8.641, 9.618, 8.342], [7.549, 8.554, 5.49], [4.346, 2.882, 13.695], [3.888, 4.081, 12.736], [0.167, 6.698, 8.876], [8.772, 8.165, 7.64], [3.753, 8.69, 9.317], [3.022, 10.089, 9.708], [9.89, 0.076, 8.063], [9.784, 3.991, 10.581], [4.896, 1.593, 12.855], [0.75, 8.021, 8.08], [0.343, 6.138, 11.846], [0.768, 0.434, 11.58], [2.434, 0.303, 8.376], [7.169, 8.893, 10.966], [7.888, 8.2, 12.19], [3.097, 5.042, 11.686], [3.296, 4.361, 10.223], [5.025, 7.752, 8.9], [9.002, 6.321, 5.671], [6.214, 1.896, 10.584], [10.246, 2.674, 8.214], [6.704, 4.178, 15.397], [6.013, 2.256, 9.047], [1.571, 1.514, 12.467], [3.163, 4.462, 7.452], [10.165, 2.738, 9.825], [0.906, 7.389, 12.795], [6.179, 10.031, 11.671], [3.552, 1.296, 6.132], [1.809, 5.321, 7.15], [6.132, 5.429, 16.247], [9.44, 5.14, 6.7], [1.423, 5.681, 8.703], [2.34, 0.419, 6.766], [9.073, 5.165, 14.032], [8.935, 7.883, 6.031], [7.305, 10.165, 7.617], [1.835, 9.836, 10.833], [10.116, 4.078, 14.516], [4.047, 4.688, 8.844], [1.264, 8.144, 6.531], [5.156, 1.198, 8.15], [0.493, 4.634, 6.43], [6.179, 7.984, 10.019], [5.322, 0.877, 11.47], [10.301, 10.078, 12.496], [9.471, 5.82, 8.177], [0.996, 1.225, 6.36], [10.416, 8.448, 5.627], [7.557, 4.564, 14.074], [2.024, 6.709, 6.284], [6.22, 2.295, 6.022], [6.49, 9.203, 6.569], [7.465, 2.416, 8.338], [5.609, 8.139, 7.424], [10.475, 6.914, 10.448], [2.268, 9.375, 6.243], [0.052, 1.3, 10.383], [5.518, 10.246, 5.834], [4.41, 5.012, 24.46], [2.524, 7.541, 17.585], [6.895, 10.26, 22.692], [8.37, 3.261, 24.079], [9.604, 6.776, 20.397], [5.578, 4.982, 20.851], [2.388, 0.188, 19.957], [1.645, 3.258, 22.693], [4.412, 8.51, 24.456], [6.892, 3.262, 22.696], [9.617, 3.269, 22.492], [4.413, 1.511, 24.457], [3.594, 6.559, 11.848], [5.78, 5.012, 22.987], [4.37, 10.263, 22.5], [3.41, 7.695, 14.945], [5.198, 3.528, 18.535], [1.645, 6.758, 22.696], [1.97, 1.506, 24.507], [9.665, 1.513, 24.445], [10.424, 1.505, 20.755], [0.531, 5.008, 22.978], [7.863, 0.028, 19.169], [7.224, 8.512, 24.508], [1.969, 5.005, 24.508], [0.066, 3.022, 18.642], [5.576, 8.465, 20.896], [5.154, 1.541, 20.655], [1.3, 1.288, 18.638], [0.534, 8.507, 22.976], [4.366, 6.763, 22.501], [3.119, 8.255, 20.269], [8.364, 8.335, 20.52], [10.392, 5.095, 17.033], [3.573, 2.765, 16.847], [7.814, 2.907, 19.358], [1.414, 1.322, 14.443], [0.535, 1.507, 22.975], [7.225, 1.51, 24.506], [3.064, 4.744, 16.946], [2.132, 10.108, 17.509], [9.383, 10.148, 20.375], [4.251, 3.448, 20.28], [1.97, 8.509, 24.507], [3.099, 5.189, 20.088], [6.894, 6.76, 22.697], [1.647, 10.258, 22.69], [9.708, 6.879, 16.836], [8.397, 5.261, 20.078], [5.362, 6.742, 18.627], [9.663, 5.013, 24.453], [9.44, 3.382, 20.316], [9.665, 8.509, 24.448], [8.371, 6.759, 24.08], [4.365, 3.266, 22.502], [9.617, 6.762, 22.491], [7.223, 5.01, 24.51], [3.115, 3.257, 24.086], [8.371, 10.259, 24.077], [5.782, 1.51, 22.985], [9.62, 10.261, 22.491], [3.117, 10.257, 24.083], [0.391, 8.579, 20.863], [4.394, 6.685, 20.392], [2.776, 2.736, 18.956], [1.603, 8.736, 19.077], [3.117, 6.757, 24.086], [5.783, 8.511, 22.985], [2.064, 8.834, 16.007], [10.14, 1.25, 15.135], [0.332, 4.992, 20.776], [4.234, 10.11, 20.395], [9.814, 3.004, 16.341], [0.294, 7.076, 18.75], [0.161, 8.381, 15.816], [6.934, 4.921, 18.466], [9.532, 8.365, 13.505], [5.218, 10.001, 18.73], [4.932, 1.444, 16.857], [0.023, 10.133, 18.758], [3.127, 2.505, 14.709], [6.827, 8.551, 19.005], [5.412, 3.373, 14.822], [8.084, 7.032, 17.906], [2.198, 10.002, 14.361], [1.478, 5.003, 11.903], [2.873, 8.252, 12.858], [8.986, 6.54, 14.958], [6.324, 1.483, 18.482], [1.634, 2.05, 16.694], [4.23, 6.448, 16.61], [1.496, 4.906, 18.561]]}, "structure_after_r2SCAN": {"cell_angstrom": [10.5, 10.5, 30.0], "elements": "O Si O O Si Si O O O O O Si O Si O Si O O Si O O O O Si Si O Si O Si O Si O O O Si Si O O Si O O O Si O Si O Si Si Si O O O Si Si O O O Si O O O O O O O Si O O O O O O O O O Hf Hf O O O O O O O O Hf O O O O O O O Hf O O O O O O Hf Hf O O O O Hf O Hf Hf O O O Hf Hf O O O O Hf O O O Hf O Hf O O O Hf Hf Hf O Hf O Hf O Hf Hf Hf Hf O O Hf Eu O O Eu Eu O O O O Eu O O O O Eu O Eu O Eu Eu", "tags": "10000011001001100010110110111100101010111001000100110000111000100000101021221112222212211222121221111221111112211112122111212222222222111122111111111111111111111111", "positions_angstrom": [[8.301, 9.487, 9.922], [5.124, 1.172, 6.512], [5.323, 3.706, 8.85], [8.865, 1.651, 6.215], [7.66, 2.62, 6.734], [10.136, 1.412, 7.185], [7.278, 3.055, 16.4], [3.976, 0.499, 10.59], [8.237, 4.099, 6.481], [4.528, 6.225, 8.856], [9.316, 5.62, 12.552], [8.641, 9.618, 8.342], [7.549, 8.554, 5.49], [4.116, 2.706, 13.666], [3.639, 3.882, 12.7], [0.167, 6.698, 8.876], [8.772, 8.165, 7.64], [3.753, 8.69, 9.317], [3.002, 10.074, 9.696], [9.89, 0.076, 8.063], [9.662, 3.979, 10.547], [4.847, 1.492, 12.86], [0.75, 8.021, 8.08], [0.192, 6.04, 11.824], [0.701, 0.368, 11.516], [2.434, 0.303, 8.376], [7.17, 8.856, 10.96], [7.828, 8.139, 12.208], [2.962, 4.912, 11.644], [3.245, 4.29, 10.175], [5.025, 7.752, 8.9], [9.002, 6.321, 5.671], [6.176, 1.878, 10.585], [10.246, 2.674, 8.214], [6.504, 3.986, 15.294], [6.013, 2.256, 9.047], [1.501, 1.385, 12.473], [3.163, 4.462, 7.452], [10.102, 2.732, 9.816], [0.761, 7.268, 12.807], [6.174, 10.005, 11.626], [3.552, 1.296, 6.132], [1.809, 5.321, 7.15], [6.088, 5.276, 16.168], [9.44, 5.14, 6.7], [1.423, 5.681, 8.703], [2.34, 0.419, 6.766], [8.906, 4.902, 13.952], [8.935, 7.883, 6.031], [7.305, 10.165, 7.617], [1.78, 9.796, 10.769], [9.877, 3.729, 14.433], [4.047, 4.688, 8.844], [1.264, 8.144, 6.531], [5.156, 1.198, 8.15], [0.493, 4.634, 6.43], [6.18, 7.959, 10.011], [5.3, 0.835, 11.456], [10.214, 9.987, 12.378], [9.471, 5.82, 8.177], [0.996, 1.225, 6.36], [10.416, 8.448, 5.627], [7.368, 4.312, 13.964], [2.024, 6.709, 6.284], [6.22, 2.295, 6.022], [6.49, 9.203, 6.569], [7.465, 2.416, 8.338], [5.609, 8.139, 7.424], [10.4, 6.877, 10.441], [2.268, 9.375, 6.243], [-0.003, 1.299, 10.371], [5.518, 10.246, 5.834], [4.154, 4.57, 24.349], [2.294, 7.201, 17.474], [6.639, 9.818, 22.582], [8.114, 2.819, 23.968], [9.357, 6.354, 20.279], [5.356, 4.541, 20.737], [2.159, -0.236, 19.901], [1.389, 2.816, 22.583], [4.156, 8.068, 24.346], [6.636, 2.82, 22.586], [9.361, 2.827, 22.381], [4.157, 1.068, 24.346], [3.512, 6.402, 11.843], [5.524, 4.57, 22.876], [4.114, 9.821, 22.389], [3.255, 7.511, 14.857], [4.938, 3.089, 18.41], [1.389, 6.315, 22.585], [1.714, 1.064, 24.396], [9.409, 1.071, 24.335], [10.196, 1.073, 20.677], [0.275, 4.566, 22.868], [7.674, -0.386, 19.081], [6.968, 8.07, 24.397], [1.713, 4.563, 24.398], [-0.128, 2.596, 18.574], [5.33, 8.039, 20.802], [4.929, 1.11, 20.568], [1.106, 0.876, 18.56], [0.278, 8.065, 22.866], [4.11, 6.321, 22.39], [2.902, 7.826, 20.157], [8.155, 7.928, 20.465], [10.15, 4.701, 16.94], [3.376, 2.392, 16.76], [7.674, 2.496, 19.162], [1.168, 1.074, 14.421], [0.279, 1.065, 22.865], [6.969, 1.068, 24.396], [2.884, 4.361, 16.848], [1.96, 9.774, 17.472], [9.177, 9.722, 20.284], [4.038, 3.014, 20.186], [1.714, 8.067, 24.396], [2.895, 4.736, 20.051], [6.638, 6.318, 22.586], [1.391, 9.816, 22.58], [9.55, 6.502, 16.789], [8.176, 4.8, 20.104], [5.103, 6.324, 18.551], [9.407, 4.571, 24.342], [9.234, 2.959, 20.232], [9.409, 8.067, 24.337], [8.115, 6.317, 23.97], [4.109, 2.824, 22.391], [9.361, 6.32, 22.381], [6.967, 4.568, 24.399], [2.859, 2.815, 23.975], [8.115, 9.817, 23.966], [5.526, 1.068, 22.874], [9.364, 9.819, 22.381], [2.861, 9.815, 23.972], [0.164, 8.148, 20.762], [4.148, 6.253, 20.31], [2.574, 2.294, 18.872], [1.385, 8.338, 19.0], [2.861, 6.315, 23.975], [5.527, 8.069, 22.874], [1.896, 8.546, 15.959], [9.867, 0.802, 15.041], [0.1, 4.56, 20.685], [4.003, 9.689, 20.3], [9.49, 2.598, 16.294], [0.131, 6.649, 18.69], [-0.004, 8.062, 15.863], [6.726, 4.524, 18.409], [9.451, 8.389, 13.615], [4.948, 9.601, 18.617], [4.7, 1.049, 16.618], [-0.18, 9.727, 18.674], [2.92, 2.22, 14.649], [6.604, 8.127, 18.912], [5.102, 3.304, 14.819], [8.007, 6.587, 17.982], [1.904, 9.766, 14.348], [1.347, 4.918, 11.821], [2.769, 8.173, 12.759], [8.826, 6.239, 14.933], [6.117, 1.065, 18.286], [1.412, 1.677, 16.586], [4.039, 6.111, 16.458], [1.285, 4.482, 18.479]]}, "run_times": ["melt and quench of 2 cells with the learned potential PET-MAD, 64 runs (164 atoms): 2,331 to 5,099 s each on 4 vCPUs (AMD EPYC, Intel Xeon).", "r²SCAN relaxation in VASP, 128 runs (164 atoms): 930 to 4,250 s each on 16 vCPUs (AMD EPYC, Intel Xeon).", "HSE06 single point in VASP, 4 runs (164 atoms): 1,273 to 1,551 s each on 16 vCPUs (AMD EPYC)."]}